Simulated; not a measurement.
{"formula": "BaZn2As2", "space_group": "Pnma", "property": "the band gap as a Kohn–Sham gap plus an explicit derivative discontinuity", "method": {"name": "the GLLB-SC potential, starting from the crystal as relaxed in r²SCAN", "program": "GPAW 26.7.0", "run_in": "GLLB-SC", "in_general": "Kuisma and colleagues' potential (2010) models exact exchange, and jumps when an electron is added. It runs self-consistently on the ground state's structure, in any antiferromagnetic order, without spin–orbit coupling. Against measured gaps (Tran and Blaha's list, 2017), at measured cells, ours err by 0.35 eV without bias for 29 common s–p semiconductors. They average 0.8 eV too high for 19 wide-gap insulators, and 0.9 too low for four copper(I) compounds. GPAW gives the levels and the discontinuity, and our own scripts find the band edges. Any check in JDFTx uses pseudopotentials from an atomic solver of our own, since it can't read GPAW's files."}, "structure": {"cell": {"a": 10.032, "b": 4.246, "c": 10.874}, "sites": [["Ba", "4c", 0.247, 0.25, 0.3262], ["Zn", "4c", 0.048, 0.25, 0.6172], ["Zn", "4c", 0.099, 0.25, 0.0505], ["As", "4c", 0.3504, 0.25, 0.0399], ["As", "4c", 0.4788, 0.25, 0.6595]], "relaxed_in": "r²SCAN", "starting_structure": "a measured one from the Crystallography Open Database"}, "values": {"band_gap_in_GLLB-SC_in_eV": 0.8, "excess_of_the_least_direct_gap_over_the_band_gap_in_GLLB-SC_in_eV": 0}, "notes_on_the_results": {"notes": ["Band gap in GLLB-SC, by GPAW, on the structure that r²SCAN gave: 0.80 eV, direct, at Γ.", "The Kohn–Sham levels lie 0.55 eV apart, and the derivative discontinuity raises the empty ones by 0.24 eV.", "Band gap in r²SCAN itself, by our DFT code in the ground state: 0.54 eV, direct, at Γ."]}, "run_times": {"this_calculation": ["GPAW, GLLB-SC ground state and band-edge search (20 atoms, 40 k-points): 8.5 min on 16 vCPUs (AMD EPYC)."]}}